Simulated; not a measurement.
{"formula": "CsNi2F6", "space_group": "Fd-3m", "property": "lattice thermal conductivity", "of": {"temperature_K": 600}, "method": {"name": "the phonons' Boltzmann equation with three-phonon, four-phonon and isotope scattering but none by electrons or spins, and wave-like tunnelling between branches, on forces from r²SCAN+U", "program": "The DFT code, phono3py 4.13 and FourPhonon 1.3, with our own scripts for the force constants", "known_error": "In our tests near 300 K, some in PBEsol, crystals that were too anharmonic for this method or had imaginary modes came out at 0.3 to 4 times the measured value."}, "notes": ["The crystal is taken as perfectly ordered, and any mixing of its elements on one kind of site, as in a solid solution, would usually lower the conductivity, and greatly if their masses differ widely.", "The forces are those of the ferromagnetic state that was calculated, at 0 K. Heat that the spins carry is left out, and so is their scattering of phonons. That scattering would lower the lattice's part, above all where the spins are disordered. In r²SCAN+U the crystal has no gap, or one of under 0.1 eV. Heat that electrons carry, which is most of a good metal's, is left out, and so is their scattering of phonons. In our test, InAs, InSb and black phosphorus, whose calculated gaps are under 0.1 eV, came within 13% of their measured conductivities. Cu, TiC and θ-TaN came within 15% of the lattice's part in published calculations that have that scattering, but W was 4 times as high. Al was about 2 to 3.5 times as high as published even without it. TiN, HfN, TaC and NbC, which were checked for their high values, were 4 to 9 times as high as published lattice parts.", "The supercells' electrons are smeared by 0.2 eV, which weakens any anomaly that comes from the Fermi surface.", "Wavevectors q are in the reciprocal axes of the conventional cell.", "The remaining notes are on the crystal's structure and ground state.", "r²SCAN+U can choose the wrong magnetic order, or give one to a crystal that really has none."], "caution": "Some of these results are doubtful; see the notes after them.", "values": {"conductivity_W_per_m_K": null}, "structure": {"origin_choice": 2, "cell": {"a": 10.156}, "sites": [["Cs", "8a", 0.125, 0.125, 0.125], ["Ni", "16d", 0.5, 0.5, 0.5], ["F", "48f", 0.4319, 0.125, 0.125]], "relaxed_in": "r²SCAN+U (U = 2.4 eV on Ni)", "starting_structure": "a calculated one from the Materials Project"}, "ground_state": {"method": "r²SCAN+U", "program": "dft", "energy_above_hull_meV_per_atom": 0, "magnetic_order": "ferromagnetic"}, "notes_on_the_results": {"notes": ["The conductivity isn't settled, since in displacements as large as thermal motion's at 600 K the cubic forces are 33.5% of the harmonic ones, and we trust force constants of the lattice at rest only up to 30%. The fitted force constants give no imaginary phonon.", "Its phonons' widths are on average 9.7% of their frequencies, where we trust this perturbation theory only up to 8%. The solution itself came to 1.39 W/(m K), as a mean over directions. That and the figures below may be far off, and count as no values. In our tests, crystals that were too anharmonic mostly came out at 0.4 to 0.9 times their measured conductivities, but CuI at 4 times. The force constants were fitted to the forces in 38 randomly displaced supercells, without the long-range forces of Born charges, which need a gap.", "The heat capacity is 2.74 MJ/(m³ K). In displacements as large as classical thermal motion's, the cubic forces are 34% of the harmonic ones. The strongest bonds set that figure, which says little of a loosely held atom. Over all the modes, most of which carry little heat, the phonons' widths are on average 9.7% of their frequencies. Four-phonon collisions make 24% of the scattering of those that carry the heat.", "Half of the heat is carried by phonons below 132 cm⁻¹, and nine tenths below 433, in a spectrum that reaches 528. Half is carried by free paths of over 0.68 nm, in modes that hold 10% of the heat capacity. Half is carried by phonons that are faster than 2.0 km/s, and half by those that live longer than 0.40 ps. These medians follow whichever modes still carry the heat, so more scattering can raise them.", "By frequency, in steps of 50 cm⁻¹ from zero, the shares of the heat are 25, 18, 11, 9, 7, 11, 7, 2, 6 and 5%, with 1% above 500. By branch, counted from the lowest at each wavevector, the first 6 carry 11, 12, 3, 0, 1 and 1%, and the other 48 together 74%.", "These are the 8 modes with the largest shares of the heat on this mesh of 343 wavevectors, each with its number of equivalent wavevectors, its frequency, speed and lifetime, and their joint share: branch 1 at q = (1/7, 1/7, 1/7), ×8, 21 cm⁻¹, 2.3 km/s, 8.9 ps, 5.8%; branch 2 at q = (1/7, 1/7, 1/7), ×8, 21 cm⁻¹, 2.3 km/s, 8.9 ps, 5.8%; branch 2 at q = (2/7, 0, 0), ×6, 23 cm⁻¹, 2.0 km/s, 8.7 ps, 3.1%; branch 1 at q = (2/7, 0, 0), ×6, 23 cm⁻¹, 2.0 km/s, 8.7 ps, 3.1%; branch 3 at q = (1/7, 1/7, 1/7), ×8, 36 cm⁻¹, 3.0 km/s, 1.9 ps, 2.0%; branch 8 at q = (5/7, 1/7, 1/7), ×24, 59 cm⁻¹, 2.5 km/s, 0.82 ps, 1.2%; branch 10 at q = (4/7, 2/7, 2/7), ×24, 82 cm⁻¹, 2.7 km/s, 0.63 ps, 1.0%; branch 8 at q = (6/7, 2/7, 2/7), ×24, 69 cm⁻¹, 2.3 km/s, 0.84 ps, 1.0%. The modes nearest Γ also stand for the longer waves that the mesh misses, so their shares, and those of the lowest frequencies, depend on the mesh. The four-phonon rates are sampled at random, so the lifetime and share of a mode that is scattered mostly that way can be far off.", "It would be 18% higher without four-phonon scattering, the same with one isotope of each element, and the same by relaxation times, which treat every collision as resisting the flow. Tunnelling between modes gives 60% of it, or 0.83 W/(m K), which is left out of the shares of the heat above. Our own correction for the longest sound waves, which phono3py's mesh samples poorly, gives 3% of the conductivity. In grains of 100 nm, whose walls scatter every phonon, it is 1.36 W/(m K), or 98% as much. That includes 0.83 W/(m K) of tunnelling, which was calculated again with the walls' scattering added to the modes' widths. Of the heat in those grains, tunnelling aside, half is carried below 140 cm⁻¹ and nine tenths below 437, and the lowest three branches carry 22%. Tunnelling isn't calculated again for the mean values without four-phonon scattering and with one isotope of each element, but is held at 0.83 W/(m K).", "By the fitted force constants, the lowest optical mode at Γ is 54 cm⁻¹, with 99% of its kinetic energy on Cs; and the lowest mode of the waves that double the cell, at X, is 29 cm⁻¹, with 42% of its kinetic energy on Cs, 41% on F and 16% on Ni. Under 40 cm⁻¹ the fit can be off by tens of cm⁻¹, and can hide a weak instability. A mode can be low because its atoms are heavy, so these shares needn't show which atom is held most loosely.", "At 600 K its phonons are strongly damped. Heat then also shifts their frequencies, which is left out, and can change the value by a third or more.", "A separate calculation of its harmonic spectrum, by frozen waves, found no imaginary mode at its own wavevectors.", "The remaining notes are on the crystal's structure and ground state.", "The crystal's relaxation began in space group Imma with 18 atoms in the primitive cell, and ended within 0.03 Å of the higher symmetry of space group Fd-3m.", "The crystal comes out as a metal with its U, which suits insulators: a U favours moments, and an order of charges or orbitals that would open a gap can be missed."]}, "run_times": {"this_property": ["Drawing of randomly displaced supercells: 1 s on 4 vCPUs (AMD EPYC).", "r²SCAN+U single point, 42 runs (spin-polarised): from 49 s (54 atoms, 24 k-points) to 7.3 min (90 atoms, 50 k-points) on 16 vCPUs (AMD EPYC), summing to 83 min.", "phono3py and FourPhonon, phonon Boltzmann transport with three-phonon scattering and randomly sampled four-phonon processes, after a fit of force constants to given forces (18 atoms, 343 three-phonon q-points): 50 s on 16 vCPUs (AMD EPYC).", "Together these used 22 vCPU-hours."]}}